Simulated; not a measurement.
{"formula": "CaMn(SeO4)2", "space_group": "I-4m2", "property": "refractive index and optical absorption", "method": {"name": "r²SCAN+U by independent particles, moved to HSE06's gap, without excitons, local fields, phonons or spin–orbit coupling", "program": "dft", "known_error": "We have no test on magnets, and in our tests on 54 other crystals with direct gaps over 1.2 eV, it missed the refractive index measured below the gap by 3% on average."}, "notes": ["In a magnet one shift for all transitions is crude, and those within an ion's own shell, which colour many such crystals, are missing.", "The onsets share the error of HSE06's gap. We have no test on such salts of divalent manganese, and in our tests on ten ionic halides without moments, to which it gave 4 to 6 eV, HSE06 was 1.1 to 2.6 eV narrower than the measured band gap.", "The remaining notes are on the crystal's structure and ground state.", "In our tests on oxides of divalent Mn or Ni, the gap in r²SCAN with a U was mostly too narrow, by up to 1.8 eV.", "r²SCAN+U can choose the wrong magnetic order, or give one to a crystal that really has none."], "values": {"refractive_index_at_long_wavelengths": 1.77, "electronic_permittivity": 3.15, "refractive_index_at_589_nm": 1.8, "refractive_index_at_589_nm_by_polarisation": {"across c": 1.77, "along c": 1.86}, "birefringence_at_long_wavelengths": 0.089, "birefringence_at_589_nm": 0.092, "abbe_number": 48, "onset_of_direct_absorption_at_1_per_μm_eV": 5.65, "onset_above_band_gap_eV": 0.7, "onset_of_direct_absorption_at_10_per_μm_eV": 6.18, "direct_absorption_at_589_nm_per_μm": 0, "efficiency_of_an_ideal_solar_cell_0.5_μm_thick_by_direct_absorption_percent": 0.0}, "structure": {"cell": {"a": 7.098, "c": 6.198}, "sites": [["Ca", "2a", 0, 0, 0], ["Mn", "2c", 0, 0.5, 0.25], ["Se", "2b", 0, 0, 0.5], ["Se", "2d", 0, 0.5, 0.75], ["O", "8i", 0.1825, 0, 0.6647], ["O", "8i", 0.3224, 0, 0.0802]], "relaxed_in": "r²SCAN+U (U = 1.7 eV on Mn)", "starting_structure": "a calculated one from the Alexandria database"}, "ground_state": {"method": "r²SCAN+U", "program": "dft", "energy_above_hull_meV_per_atom": 65, "magnetic_order": "antiferromagnetic"}, "notes_on_the_results": {"notes": ["Every transition is moved up by 1.17 eV, which makes the least direct gap 5.05 eV, as in HSE06. The band gap in HSE06 is 4.95 eV, and without phonons nothing is absorbed between the two.", "The transition across r²SCAN+U's least direct gap is forbidden or nearly so: its Kane energy 2|p|²/m is under 0.01 eV. The first transition at that point whose mean Kane energy is 1 eV or more lies 0.85 eV higher.", "Direct absorption that is under 1 per μm, but can still matter in a thick piece, begins at the least direct gap of 5.05 eV.", "Some polarisation reaches 1 per μm at 5.60 eV, and at 5.74 eV all of them do, a spread of 0.15 eV. By axis, it is first reached at 5.61 eV across c and 5.74 eV along c.", "Up to 12 eV, the mean ε₂, smoothed, has peaks of 2.7 at 8.1 eV and 3.8 at 10.1 eV."]}, "run_times": {"this_property": ["HSE06 single point with band energies (24 atoms, 18 k-points, bands at 5 k-points, spin-polarised): 66 s on 16 vCPUs (AMD EPYC).", "r²SCAN+U single point with independent-particle optics, 2 runs (24 atoms, 128 k-points, spin-polarised): 69 s (1 k-point for the optics, 61 empty bands) and 18 min (89 empty bands) on 16 vCPUs (AMD EPYC).", "Together these used 5.5 vCPU-hours."]}}